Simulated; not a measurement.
{"formula": "SrRh3Sn2", "space_group": "P6/mmm", "property": "Mössbauer parameters", "of": {"nucleus": "119Sn"}, "method": {"name": "r²SCAN", "program": "dft", "known_error": "In our tests its isomer shifts missed 27 measured ones by 0.12 mm/s on average, and its splittings were typically a quarter off, and too large for tin(II)."}, "notes": ["The parameters are for atoms at rest. Velocities are for the γ ray of 23.87 keV. The splitting has the sign of eQVzz, for the excited level's tabulated quadrupole moment Q of −132 mb (Stone, IAEA, INDC(NDS)-0833, 2021).", "The isomer shift is against CaSnO₃ or SnO₂, from the density at the nucleus by a straight line that is fitted to the measured shifts of 27 sites. How well it ranks similar crystals hasn't been tested.", "Spin–orbit coupling is left out, which can move the gradients at and beside Sn. In our tests it moved some heavy elements' by next to nothing, and Bi's in Bi₂Se₃ by over half."], "structure": {"cell": {"a": 5.93, "c": 4.009}, "sites": [["Sr", "1a", 0, 0, 0], ["Rh", "3g", 0.5, 0, 0.5], ["Sn", "2c", "1/3", "2/3", 0]], "relaxed_in": "r²SCAN", "starting_structure": "a calculated one from the Alexandria database"}, "values": {"sites": {"Sn": {"isomer_shift_mm_per_s": 1.65, "quadrupole_splitting_mm_per_s": 1.23, "Vzz_1e21_V_per_m2": -14.9, "asymmetry": 0, "Vzz_axis": "along c"}}}, "ground_state": {"method": "r²SCAN", "program": "dft", "energy_above_hull_meV_per_atom": 0, "magnetic_order": "none"}, "notes_on_the_results": {"notes": ["By Löwdin's projections, Sn's valence shell holds 1.28 s and 2.69 p electrons, of which the p orbital along the axis of Vzz holds 0.96 electrons, and the two across it 0.87 each on average. These counts move charge from anions to cations, so they compare only between sites with like neighbours, and to about 0.03 electron. In our tests an imbalance of under 0.2 electron followed the gradient poorly. In a few test crystals an s electron was worth about +3.6 mm/s of shift, and a p electron −0.4."]}, "run_times": {"this_property": ["r²SCAN single point with electric field gradients, 2 runs (6 atoms): 21 s (1,936 k-points) and 33 s (3,920 k-points) on 4 vCPUs (AMD EPYC).", "r²SCAN single point (6 atoms, 1,053 k-points): 15 s on 4 vCPUs (AMD EPYC).", "Together these used 4.6 vCPU-minutes."]}}